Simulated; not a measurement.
{"formula": "CrB6H16", "space_group": "P-1", "property": "magnetocrystalline anisotropy and orbital moments", "method": {"name": "r²SCAN with spin–orbit coupling, in the projected form, by second variation", "program": "dft", "known_error": "Our tests hardly cover such a crystal, and so don't give its error. r²SCAN has no unique form for spins that can tilt. On 60 random magnets with small cells, in the DFT code but with older PAW data and coarser k-meshes, the spin–orbit part in its multicollinear form, which we trust less, differed from the projected form's by a median of 21%, and had the other sign for 6. In the projected form, second variation came within 10% of self-consistent runs for 56 of the 58 of those that had both."}, "notes": ["These values belong to the calculated collinear order, which may well not be the real one, and another order would have others.", "The anisotropy field is 2K/M, the magnetic hardness is √(K/μ₀M²), and the bound on the energy product is for a coercivity as large as that field.", "None of the insulators with first-row d³ or high-spin d⁵ ions that we set against measurement had a measured anisotropy over 0.3 meV per magnetic atom. Where the calculated one was larger, PBE and r²SCAN have differed by as much as a factor of two or three.", "The anisotropy is for 0 K, and includes the dipolar energy. We haven't tested the orbital moments against measurements.", "The remaining notes are on the crystal's structure and ground state.", "Without a U, the gap in r²SCAN+rVV10 of a compound with moments on an open d shell can be several times too narrow.", "r²SCAN+rVV10 can choose the wrong magnetic order, or give one to a crystal that really has none."], "caution": "Some of these results are doubtful; see the notes after them.", "values": {"anisotropy_constant_MJ_per_m3": 0.32, "anisotropy_energy_meV_per_magnetic_atom": 0.37, "easy_axis": "[1 0.35 0.28]", "hard_axis": "[1 0.20 −0.94]", "direction_is_clear_of_the_known_error": null, "anisotropy_field_T": 3.2, "magnetic_hardness_parameter": 2.52, "bound_on_the_energy_product_kJ_per_m3": 13, "spin_magnetisation_T": 0.25, "orbital_moments_μB": {"spins along [1 0.35 0.28]": {"Cr": -0.026}, "spins along [−0.02 1 0.10]": {"Cr": -0.01}}}, "structure": {"cell": {"a": 4.301, "b": 5.537, "c": 8.679, "alpha": 103.4, "beta": 93.01, "gamma": 111.3}, "sites": [["Cr", "1a", 0, 0, 0], ["B", "2i", 0.1079, 0.8234, 0.6235], ["B", "2i", 0.2733, 0.7943, 0.8112], ["B", "2i", 0.3224, 0.1126, 0.7932], ["H", "2i", 0.078, 0.7007, 0.9036], ["H", "2i", 0.124, 0.6082, 0.6859], ["H", "2i", 0.1923, 0.2513, 0.4047], ["H", "2i", 0.1507, 0.2232, 0.872], ["H", "2i", 0.2003, 0.1072, 0.6565], ["H", "2i", 0.2579, 0.7937, 0.5133], ["H", "2i", 0.3913, 0.7322, 0.1872], ["H", "2i", 0.5324, 0.7627, 0.8387]], "relaxed_in": "r²SCAN+rVV10", "starting_structure": "a measured one from the Crystallography Open Database"}, "ground_state": {"method": "r²SCAN+rVV10", "program": "dft", "energy_above_hull_meV_per_atom": 37, "magnetic_order": "ferromagnetic", "kind_of_order_is_decided_in_this_method": false}, "notes_on_the_results": {"notes": ["These values may be far off, even in sign, since it is an insulator whose Cr has 4 of one spin's d orbitals, and none of the other's, over 80% full.", "Spin–orbit coupling is added to the collinear state by second variation. In r²SCAN the spin moments within atomic spheres are Cr 2.76 μB. Without spin–orbit coupling, and on a rough k-mesh, the gap is about 1.3 eV.", "The easiest direction comes out as [1 0.35 0.28]. Spins along [−0.02 1 0.10] cost 0.371 meV per magnetic atom more, and along [1 0.20 −0.94], the hardest, 0.421. The barrier between the first two is K = 0.321 MJ/m³.", "In meV per magnetic atom, the energy along [−0.02 1 0.10] less that along [1 0.35 0.28] is made of +0.382 from spin–orbit coupling in second variation and −0.012 from the dipolar fields between the atoms (without a sample's shape). Half the change in each element's spin–orbit energy is Cr +0.385, B −0.001, H +0.000. That splits what two elements cause together equally between them, and would add up to the first part if second order were exact.", "Orbital moments are means over a site's atoms, projected on orthogonalised (Löwdin) atomic orbitals, in second variation, and positive where parallel to the atom's spin.", "The dipolar part is summed over the spin density of the run without spin–orbit coupling. It leaves out each atom's field on itself, taking an atom to be all the points that lie nearest to it. With touching spheres as the atoms, it would be +0.025 meV per magnetic atom, in place of −0.012.", "In its projected form, r²SCAN sees the spin density only along the direction that is being tested, so a tilt of the spins away from that direction has no exchange field.", "The finest k-mesh has 512 points, with a smearing of 0.05 eV. The directions are compared by their free energies at that smearing. The PAW data and the cutoff, of 561 eV, are the defaults of the DFT code.", "The remaining notes are on the crystal's structure and ground state.", "Its volume ends 7% smaller than in the measured structure from which it began. The calculation leaves out thermal and zero-point expansion.", "The magnetic order is undecided, since the lowest states are too close to rank with confidence."]}, "run_times": {"this_property": ["r²SCAN single point (23 atoms, 64 k-points, spin-polarised): 15 s on 4 vCPUs (Intel Xeon).", "NumPy and SciPy, dipolar sum over the spin density: 14 s on 4 vCPUs (Intel Xeon).", "r²SCAN single point with force-theorem magnetic anisotropy, continued from the converged state, 2 runs (23 atoms, 64 k-points, spin-polarised): 45 s and 2.1 min (512-point k-mesh for the non-self-consistent bands) on 4 vCPUs (Intel Xeon).", "Together these used 13 vCPU-minutes."]}}